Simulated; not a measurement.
{"formula": "Ti2Fe2Co2InGa", "space_group": "P-4m2", "property": "orbital make-up of the electronic states", "method": {"name": "r²SCAN, with Löwdin's projections of the states", "program": "our DFT code", "known_error": "In our tests on 61 crystals, our DFT code and VASP agreed within 0.05 eV on a centre and 1 point on a share nine times in ten, but another choice of orbitals often changes a share by 10 to 60% of itself, and typically moves a centre by 0.1 eV, or by 0.3 for an early metal's d and 0.7 for a metal's p."}, "notes": ["Our DFT code projects the states on free atoms' orbitals, made orthogonal by Löwdin's method, and our own script averages over energy, so counts and shares are approximate.", "A shell's centre is the mean energy of the middle 80% of its filled states, over all its element's atoms, and its marks are the means around their 10% and 90% points. Its count includes its share of the bonds, so a formally empty shell has one too.", "Energies are from the Fermi level, and states are counted down to −12 eV, or −17 for Ti 3d, In 5s, In 5p, Ga 4s and Ga 4p. A shell may have gaps between its marks, so its centre is a mean and needn't be a level. Weight in a distant band can pull a mark far out, and the centre too.", "Densities of states are of both spins, and are converged to about 5%, except beside narrow peaks and in dips. Those at the Fermi level are averaged over about 0.1 eV, so beside a steep edge they take in its tail.", "The rest of the states lies in shells that aren't named, such as most elements' outer s, or in no orbital, as between the atoms. Most metals' empty p shells aren't projected on, so their neighbours' counts and shares take in part of that weight.", "These states are calculated without spin–orbit coupling, which would split In 5p.", "The remaining notes are on the crystal's structure and ground state.", "r²SCAN puts the magnetic metals Cr, Fe and Co too low in energy beside many of their compounds, so one that has been made can seem unstable, most of all where that element is among its competing phases.", "r²SCAN can give a metal moments that are too large, or that the real one lacks, and can choose the wrong order."], "values": {"filled_shells": {"Ti 3d": {"electrons_per_atom": 3.0, "centre_eV": -1.81, "lower_mark_eV": -4.5, "upper_mark_eV": -0.5}, "Fe 3d": {"electrons_per_atom": 6.9, "centre_eV": -1.92, "lower_mark_eV": -3.6, "upper_mark_eV": -0.4}, "Co 3d": {"electrons_per_atom": 7.9, "centre_eV": -2.01, "lower_mark_eV": -3.5, "upper_mark_eV": -0.8}, "In 5s": {"electrons_per_atom": 1.2, "centre_eV": -6.84, "lower_mark_eV": -8.4, "upper_mark_eV": -3.2}, "In 5p": {"electrons_per_atom": 2.8, "centre_eV": -3.15, "lower_mark_eV": -5.5, "upper_mark_eV": -0.9}, "Ga 4s": {"electrons_per_atom": 1.2, "centre_eV": -7.35, "lower_mark_eV": -8.8, "upper_mark_eV": -3.6}, "Ga 4p": {"electrons_per_atom": 2.8, "centre_eV": -3.25, "lower_mark_eV": -5.4, "upper_mark_eV": -1.0}}, "states_at_the_fermi_level_per_eV_per_atom": 0.43, "mean_states_per_eV_per_atom_in_ranges_from_the_fermi_level": {"−1.5 to 0 eV": 1.35, "−0.3 to 0 eV": 0.7, "0 to 0.3 eV": 0.5, "0 to 1.5 eV": 0.49}, "shares_at_the_fermi_level_percent": {"Fe 3d": 48, "Co 3d": 21, "Ti 3d": 16, "Ga 4p": 4, "In 5p": 4, "the rest": 6}, "states_at_the_fermi_level_per_eV_per_atom_of_its_element": {"Ti 3d": 0.28, "Fe 3d": 0.83, "Co 3d": 0.37, "In 5s": 0.015, "In 5p": 0.12, "Ga 4s": 0.01, "Ga 4p": 0.13}}, "structure": {"cell": {"a": 4.274, "c": 5.884}, "sites": [["Ti", "1a", 0, 0, 0], ["Ti", "1c", 0.5, 0.5, 0.5], ["Fe", "2g", 0, 0.5, 0.2617], ["Co", "2g", 0, 0.5, 0.7367], ["In", "1b", 0.5, 0.5, 0], ["Ga", "1d", 0, 0, 0.5]], "relaxed_in": "r²SCAN", "starting_structure": "a calculated one from the Open Quantum Materials Database"}, "ground_state": {"method": "r²SCAN", "program": "our DFT code", "energy_above_hull_meV_per_atom": 137, "magnetic_order": "antiferromagnetic"}, "notes_on_the_results": {"notes": ["Within 1.5 eV of the Fermi level the density of states, per eV and atom and averaged over about 0.1 eV, is highest (2.32) at −1.25 eV. It stays above half of that from −1.68 to −0.88 eV, which reaches beyond those 1.5 eV. Within 1.5 eV of the Fermi level it is lowest (0.31) at +0.50 eV."]}, "run_times": {"this_property": ["Our DFT code, r²SCAN single point with density of states (8 atoms, 384 k-points, 2,475-point k-mesh for the density of states, spin-polarised): 86 s on 16 vCPUs (AMD EPYC)."]}}